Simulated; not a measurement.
{"formula": "Ta3Cr3N", "space_group": "Fd-3m", "property": "plasma frequency and Fermi velocity", "method": {"name": "r²SCAN", "program": "The DFT code and BoltzTraP2 26.3.1", "known_error": "In our tests on 28 metals, its plasma frequencies missed the measured ones by 13% in the median and were mostly too high, most of all in the magnets Fe and FeSn, at 1.7 and 2.6 times the measured."}, "notes": ["BoltzTraP2 interpolated the bands from 145 irreducible k-points. The sums over the Fermi surface are at 300 K, without spin–orbit coupling. The plasma frequency is Drude's, unscreened. All electrons are taken to have one mean free path λ, which isn't calculated. Correlations that make electrons heavier are left out.", "These are the figures of the magnetic order that is given, and can change much with that order.", "The remaining notes are on the crystal's structure and ground state.", "r²SCAN can give a metal moments that are too large, or that the real one lacks, and can choose the wrong order.", "r²SCAN puts the magnetic metals Cr, Fe and Co too low in energy beside many of their compounds, so this crystal's energy above the hull may be too high."], "structure": {"origin_choice": 2, "cell": {"a": 11.407}, "sites": [["Ta", "48f", 0.4321, 0.125, 0.125], ["Cr", "16c", 0, 0, 0], ["Cr", "32e", 0.2042, 0.2042, 0.2042], ["N", "16d", 0.5, 0.5, 0.5]], "relaxed_in": "r²SCAN", "starting_structure": "a calculated one from the Materials Project"}, "values": {"plasma_frequency_eV": 1.67, "rms_fermi_velocity_1e5_m_per_s": 1.49, "resistivity_times_mean_free_path_1e-16_ohm_m2": 31.1, "spin_polarisation_of_current_percent": -10}, "ground_state": {"method": "r²SCAN", "program": "dft", "energy_above_hull_meV_per_atom": 40, "magnetic_order": "ferrimagnetic"}, "notes_on_the_results": {"notes": ["The mean plasma frequency is 1.12 eV for the majority spin and 1.24 eV for the minority spin, which add in squares. In these sums the two spins have 0.52 and 0.12 states per eV and atom, with root-mean-square velocities of 1.11 and 2.52 × 10⁵ m/s. With one relaxation time, the current's spin polarisation is 10%, in favour of the minority spin."]}, "run_times": {"this_property": ["r²SCAN single point with band energies, 10 runs (28 atoms, 6×6×6 k-mesh, spin-polarised): from 23 s (bands at 16 k-points) to 90 s (bands at 160 k-points) on 16 vCPUs (AMD EPYC), summing to 11 min.", "BoltzTraP2, band interpolation and Boltzmann transport, 4 runs (28 atoms, 24 bands): from 3 s (16 irreducible k-points) to 4 s (145 irreducible k-points) on 4 vCPUs (AMD EPYC), summing to 14 s.", "Together these used 3.0 vCPU-hours."]}}